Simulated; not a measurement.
{"material": "amorphous Zr₀.₇Ti₀.₃O₂ on 4H-SiC", "family": "amorphous insulators on GaN and silicon carbide", "design": {"channel": "4H-SiC", "host": "Zr", "guest": "Ti", "share": 0.3, "nitrogen": 0}, "what": "one periodic stack of amorphous Zr₀.₇Ti₀.₃O₂ and 4H-SiC(0001), with two interfaces", "formula": "Ti9Zr21C120H24O72Si120", "method": "Quenched from the melt with the learned potential PET-MAD, and partly relaxed in r²SCAN with the channel's inner planes held. The barriers use this stack's line-up, HSE06 edges for the channel, and dielectric-dependent PBE0 edges for the vibrating glass. The channel is two mirrored halves, whose backs are capped with hydrogen and face each other across a gap.", "check_against_measurements": {"summary": "Barriers for holes were compared with 18 photoemission values from three groups, mostly of simple oxides on GaN. A change of insulator within one group's values was 0.63 eV off, against 1.03 eV for predicting no change, but among the metal oxides alone it was hardly better than predicting no change. Barriers for electrons failed the same check (1.6 eV off, no better than no change), and oxynitrides, the interface's own dipole and the other properties are unchecked.", "properties": {"barrier for holes": {"bar": "missed, with an error in a change of 0.63 eV, where 0.5 was allowed and predicting no change gives 1.03", "least_change_taken_as_resolved": "0.65 eV"}}, "failed": {"barrier for electrons": "an error in a change of 1.63 eV, against a bar of 0.50 and 1.60 for predicting no change"}}, "known_limit": "Against 12 measured cases on GaN and SiC, ten of this method's conduction edges were within about 0.8 eV, as often high as low. MgO's was about 3 eV too low, and that of an oxide of Al and Ti 1.5 eV too high. So a change in the barrier for electrons between insulators was no better than predicting none.", "caveats": ["By our own rule, a cell is partly crystallised if its cations' strongest Bragg peak is over half a perfect crystal's. Glassy ones have 0.15 to 0.4 of it, and some lie between.", "The hybrid's gaps of these glasses can miss those of real films by about 2 eV either way. Silica's is 9.9 eV against a measured 8.9 (Afanas'ev and Stesmans, 2000), and MgO's barriers on GaN are 2.3 eV for holes and 0.1 for electrons, against a measured 1.2 and 2.8 (Supardan and colleagues, 2019)."], "quench_ps": 13.8, "partly_crystallised": false, "strongest_bragg_peak_of_the_cations": 0.451, "barriers_ev": {"electrons": 0.031, "holes": 1.81}, "r2scan_gap_at_one_k_point_ev": 2.161, "largest_force_left_ev_angstrom": 0.117, "structure_from_learned_potential": {"lattice_angstrom": [[9.228, 5.328, 0.0], [-9.228, 5.328, 0.0], [0.0, 0.0, 43.593]], "sites_fractional": [["Si", 0.0014, 0.501, 0.6301], ["Si", 0.1701, 0.8401, 0.6294], ["Si", 0.006, 0.0056, 0.6289], ["Si", 0.1673, 0.3359, 0.6293], ["Si", 0.337, 0.6755, 0.63], ["Si", 0.3398, 0.1731, 0.6271], ["Si", 0.5019, 0.5029, 0.6282], ["Si", 0.6733, 0.8382, 0.6285], ["Si", 0.5075, 0.0036, 0.629], ["Si", 0.6691, 0.3363, 0.6287], ["Si", 0.8377, 0.6693, 0.6292], ["Si", 0.8381, 0.1706, 0.6274], ["C", 0.1668, 0.67, 0.6157], ["C", 0.3386, 0.003, 0.6148], ["C", 0.1711, 0.172, 0.6141], ["C", 0.3337, 0.5048, 0.6157], ["C", 0.5048, 0.8366, 0.6142], ["C", 0.5043, 0.3376, 0.6131], ["C", 0.6708, 0.6699, 0.6149], ["C", 0.839, 0.0042, 0.6139], ["C", 0.6702, 0.1697, 0.6143], ["C", 0.8371, 0.5022, 0.6148], ["C", 0.0035, 0.8374, 0.6146], ["C", 0.0033, 0.338, 0.6142], ["Si", 0.1661, 0.667, 0.5716], ["Si", 0.3342, 0.0001, 0.5711], ["Si", 0.1672, 0.1678, 0.5709], ["Si", 0.333, 0.5008, 0.5715], ["Si", 0.5007, 0.8337, 0.571], ["Si", 0.5008, 0.334, 0.5705], ["Si", 0.6675, 0.6672, 0.5712], ["Si", 0.8343, 0.0005, 0.5708], ["Si", 0.6668, 0.1669, 0.5709], ["Si", 0.8342, 0.5003, 0.5712], ["Si", 0.0005, 0.8339, 0.5712], ["Si", 0.0006, 0.3345, 0.5709], ["C", 0.1667, 0.5, 0.5566], ["C", 0.3333, 0.8333, 0.5566], ["C", 0.1667, 1.0, 0.5566], ["C", 0.3333, 0.3333, 0.5566], ["C", 0.5, 0.6667, 0.5566], ["C", 0.5, 0.1667, 0.5566], ["C", 0.6667, 0.5, 0.5566], ["C", 0.8333, 0.8333, 0.5566], ["C", 0.6667, 1.0, 0.5566], ["C", 0.8333, 0.3333, 0.5566], ["C", 0.0, 0.6667, 0.5566], ["C", 0.0, 0.1667, 0.5566], ["Si", 0.1667, 0.5, 0.5131], ["Si", 0.3333, 0.8333, 0.5131], ["Si", 0.1667, 1.0, 0.5131], ["Si", 0.3333, 0.3333, 0.5131], ["Si", 0.5, 0.6667, 0.5131], ["Si", 0.5, 0.1667, 0.5131], ["Si", 0.6667, 0.5, 0.5131], ["Si", 0.8333, 0.8333, 0.5131], ["Si", 0.6667, 1.0, 0.5131], ["Si", 0.8333, 0.3333, 0.5131], ["Si", 0.0, 0.6667, 0.5131], ["Si", 0.0, 0.1667, 0.5131], ["C", 0.1667, 0.6667, 0.4987], ["C", 0.3333, 0.0, 0.4987], ["C", 0.1667, 0.1667, 0.4987], ["C", 0.3333, 0.5, 0.4987], ["C", 0.5, 0.8333, 0.4987], ["C", 0.5, 0.3333, 0.4987], ["C", 0.6667, 0.6667, 0.4987], ["C", 0.8333, 0.0, 0.4987], ["C", 0.6667, 0.1667, 0.4987], ["C", 0.8333, 0.5, 0.4987], ["C", 0.0, 0.8333, 0.4987], ["C", 0.0, 0.3333, 0.4987], ["Si", 0.1667, 0.6667, 0.4554], ["Si", 0.3333, 0.0, 0.4554], ["Si", 0.1667, 0.1667, 0.4554], ["Si", 0.3333, 0.5, 0.4554], ["Si", 0.5, 0.8333, 0.4554], ["Si", 0.5, 0.3333, 0.4554], ["Si", 0.6667, 0.6667, 0.4554], ["Si", 0.8333, 0.0, 0.4554], ["Si", 0.6667, 0.1667, 0.4554], ["Si", 0.8333, 0.5, 0.4554], ["Si", 0.0, 0.8333, 0.4554], ["Si", 0.0, 0.3333, 0.4554], ["C", 1.0, 0.5, 0.4411], ["C", 0.1667, 0.8333, 0.4411], ["C", 0.0, 0.0, 0.4411], ["C", 0.1667, 0.3333, 0.4411], ["C", 0.3333, 0.6667, 0.4411], ["C", 0.3333, 0.1667, 0.4411], ["C", 0.5, 0.5, 0.4411], ["C", 0.6667, 0.8333, 0.4411], ["C", 0.5, 1.0, 0.4411], ["C", 0.6667, 0.3333, 0.4411], ["C", 0.8333, 0.6667, 0.4411], ["C", 0.8333, 0.1667, 0.4411], ["Si", 1.0, 0.5, 0.3976], ["Si", 0.1667, 0.8333, 0.3976], ["Si", 0.0, 0.0, 0.3976], ["Si", 0.1667, 0.3333, 0.3976], ["Si", 0.3333, 0.6667, 0.3976], ["Si", 0.3333, 0.1667, 0.3976], ["Si", 0.5, 0.5, 0.3976], ["Si", 0.6667, 0.8333, 0.3976], ["Si", 0.5, 1.0, 0.3976], ["Si", 0.6667, 0.3333, 0.3976], ["Si", 0.8333, 0.6667, 0.3976], ["Si", 0.8333, 0.1667, 0.3976], ["C", 0.1667, 0.6667, 0.3831], ["C", 0.3333, 0.0, 0.3831], ["C", 0.1667, 0.1667, 0.3831], ["C", 0.3333, 0.5, 0.3831], ["C", 0.5, 0.8333, 0.3831], ["C", 0.5, 0.3333, 0.3831], ["C", 0.6667, 0.6667, 0.3831], ["C", 0.8333, 0.0, 0.3831], ["C", 0.6667, 0.1667, 0.3831], ["C", 0.8333, 0.5, 0.3831], ["C", 0.0, 0.8333, 0.3831], ["C", 0.0, 0.3333, 0.3831], ["H", 0.1667, 0.6667, 0.3586], ["H", 0.3333, 0.0, 0.3586], ["H", 0.1667, 0.1667, 0.3586], ["H", 0.3333, 0.5, 0.3586], ["H", 0.5, 0.8333, 0.3586], ["H", 0.5, 0.3333, 0.3586], ["H", 0.6667, 0.6667, 0.3586], ["H", 0.8333, 0.0, 0.3586], ["H", 0.6667, 0.1667, 0.3586], ["H", 0.8333, 0.5, 0.3586], ["H", 0.0, 0.8333, 0.3586], ["H", 0.0, 0.3333, 0.3586], ["Si", 0.9965, 0.4974, 0.9993], ["Si", 0.159, 0.8304, 0.9988], ["Si", 0.9979, 0.9989, 0.9999], ["Si", 0.1626, 0.3335, 0.0008], ["Si", 0.3243, 0.6607, 0.0023], ["Si", 0.3283, 0.1679, 0.9993], ["Si", 0.4974, 0.5004, 0.0018], ["Si", 0.6586, 0.83, 0.9994], ["Si", 0.4946, 0.9937, 0.9999], ["Si", 0.6573, 0.3254, 0.9987], ["Si", 0.8313, 0.6708, 0.9997], ["Si", 0.8294, 0.165, 0.0003], ["C", 0.1598, 0.6654, 0.0146], ["C", 0.3286, 0.999, 0.0125], ["C", 0.163, 0.1666, 0.0143], ["C", 0.3296, 0.4972, 0.0155], ["C", 0.4933, 0.829, 0.0152], ["C", 0.4961, 0.3314, 0.0145], ["C", 0.664, 0.667, 0.0145], ["C", 0.8292, 0.997, 0.0134], ["C", 0.6611, 0.1629, 0.0143], ["C", 0.8272, 0.4971, 0.0119], ["C", 0.9976, 0.8337, 0.015], ["C", 0.9961, 0.3321, 0.0147], ["Si", 0.1651, 0.6667, 0.0578], ["Si", 0.3323, 0.9998, 0.057], ["Si", 0.1662, 0.1666, 0.0577], ["Si", 0.3327, 0.4994, 0.0584], ["Si", 0.4991, 0.8329, 0.058], ["Si", 0.4995, 0.3327, 0.0578], ["Si", 0.6666, 0.6672, 0.0578], ["Si", 0.8326, 0.9992, 0.0573], ["Si", 0.6656, 0.1662, 0.0576], ["Si", 0.8321, 0.4993, 0.0568], ["Si", 0.9998, 0.8335, 0.0578], ["Si", 0.9994, 0.3332, 0.0578], ["C", 0.1667, 0.5, 0.0721], ["C", 0.3333, 0.8333, 0.0721], ["C", 0.1667, 1.0, 0.0721], ["C", 0.3333, 0.3333, 0.0721], ["C", 0.5, 0.6667, 0.0721], ["C", 0.5, 0.1667, 0.0721], ["C", 0.6667, 0.5, 0.0721], ["C", 0.8333, 0.8333, 0.0721], ["C", 0.6667, 1.0, 0.0721], ["C", 0.8333, 0.3333, 0.0721], ["C", 0.0, 0.6667, 0.0721], ["C", 0.0, 0.1667, 0.0721], ["Si", 0.1667, 0.5, 0.1155], ["Si", 0.3333, 0.8333, 0.1155], ["Si", 0.1667, 1.0, 0.1155], ["Si", 0.3333, 0.3333, 0.1155], ["Si", 0.5, 0.6667, 0.1155], ["Si", 0.5, 0.1667, 0.1155], ["Si", 0.6667, 0.5, 0.1155], ["Si", 0.8333, 0.8333, 0.1155], ["Si", 0.6667, 1.0, 0.1155], ["Si", 0.8333, 0.3333, 0.1155], ["Si", 0.0, 0.6667, 0.1155], ["Si", 0.0, 0.1667, 0.1155], ["C", 0.1667, 0.6667, 0.13], ["C", 0.3333, 0.0, 0.13], ["C", 0.1667, 0.1667, 0.13], ["C", 0.3333, 0.5, 0.13], ["C", 0.5, 0.8333, 0.13], ["C", 0.5, 0.3333, 0.13], ["C", 0.6667, 0.6667, 0.13], ["C", 0.8333, 0.0, 0.13], ["C", 0.6667, 0.1667, 0.13], ["C", 0.8333, 0.5, 0.13], ["C", 0.0, 0.8333, 0.13], ["C", 0.0, 0.3333, 0.13], ["Si", 0.1667, 0.6667, 0.1733], ["Si", 0.3333, 0.0, 0.1733], ["Si", 0.1667, 0.1667, 0.1733], ["Si", 0.3333, 0.5, 0.1733], ["Si", 0.5, 0.8333, 0.1733], ["Si", 0.5, 0.3333, 0.1733], ["Si", 0.6667, 0.6667, 0.1733], ["Si", 0.8333, 0.0, 0.1733], ["Si", 0.6667, 0.1667, 0.1733], ["Si", 0.8333, 0.5, 0.1733], ["Si", 0.0, 0.8333, 0.1733], ["Si", 0.0, 0.3333, 0.1733], ["C", 1.0, 0.5, 0.1876], ["C", 0.1667, 0.8333, 0.1876], ["C", 0.0, 0.0, 0.1876], ["C", 0.1667, 0.3333, 0.1876], ["C", 0.3333, 0.6667, 0.1876], ["C", 0.3333, 0.1667, 0.1876], ["C", 0.5, 0.5, 0.1876], ["C", 0.6667, 0.8333, 0.1876], ["C", 0.5, 1.0, 0.1876], ["C", 0.6667, 0.3333, 0.1876], ["C", 0.8333, 0.6667, 0.1876], ["C", 0.8333, 0.1667, 0.1876], ["Si", 1.0, 0.5, 0.231], ["Si", 0.1667, 0.8333, 0.231], ["Si", 0.0, 0.0, 0.231], ["Si", 0.1667, 0.3333, 0.231], ["Si", 0.3333, 0.6667, 0.231], ["Si", 0.3333, 0.1667, 0.231], ["Si", 0.5, 0.5, 0.231], ["Si", 0.6667, 0.8333, 0.231], ["Si", 0.5, 1.0, 0.231], ["Si", 0.6667, 0.3333, 0.231], ["Si", 0.8333, 0.6667, 0.231], ["Si", 0.8333, 0.1667, 0.231], ["C", 0.1667, 0.6667, 0.2455], ["C", 0.3333, 0.0, 0.2455], ["C", 0.1667, 0.1667, 0.2455], ["C", 0.3333, 0.5, 0.2455], ["C", 0.5, 0.8333, 0.2455], ["C", 0.5, 0.3333, 0.2455], ["C", 0.6667, 0.6667, 0.2455], ["C", 0.8333, 0.0, 0.2455], ["C", 0.6667, 0.1667, 0.2455], ["C", 0.8333, 0.5, 0.2455], ["C", 0.0, 0.8333, 0.2455], ["C", 0.0, 0.3333, 0.2455], ["H", 0.1667, 0.6667, 0.27], ["H", 0.3333, 0.0, 0.27], ["H", 0.1667, 0.1667, 0.27], ["H", 0.3333, 0.5, 0.27], ["H", 0.5, 0.8333, 0.27], ["H", 0.5, 0.3333, 0.27], ["H", 0.6667, 0.6667, 0.27], ["H", 0.8333, 0.0, 0.27], ["H", 0.6667, 0.1667, 0.27], ["H", 0.8333, 0.5, 0.27], ["H", 0.0, 0.8333, 0.27], ["H", 0.0, 0.3333, 0.27], ["Zr", 0.4288, 0.1402, 0.7555], ["O", 0.6935, 0.9953, 0.7828], ["Zr", 0.6379, 0.9018, 0.8711], ["O", 0.2173, 0.937, 0.83], ["O", 0.4466, 0.3325, 0.7745], ["O", 0.0677, 0.2903, 0.9093], ["Ti", 0.0464, 0.9599, 0.7582], ["O", 0.3063, 0.6405, 0.9651], ["O", 0.6625, 0.336, 0.6658], ["O", 0.7859, 0.0582, 0.903], ["Zr", 0.7062, 0.0026, 0.6956], ["Zr", 0.9019, 0.1321, 0.7625], ["O", 0.6757, 0.5239, 0.8532], ["O", 0.8218, 0.1683, 0.9631], ["Ti", 0.1198, 0.4691, 0.9326], ["Ti", 0.3596, 0.8548, 0.6939], ["O", 0.9996, 0.4907, 0.6698], ["O", 0.6249, 0.4659, 0.9088], ["O", 0.5711, 0.5235, 0.7242], ["Zr", 0.6761, 0.4913, 0.7571], ["O", 0.5565, 0.7099, 0.901], ["Zr", 0.3427, 0.8657, 0.8162], ["O", 0.1599, 0.3381, 0.9628], ["Zr", 0.525, 0.3622, 0.6933], ["O", 0.0082, 0.4921, 0.9617], ["O", 0.5198, 0.9997, 0.6672], ["Ti", 0.7354, 0.6724, 0.8221], ["O", 0.0014, 0.4815, 0.8995], ["O", 0.5003, 0.0932, 0.7941], ["O", 0.8638, 0.5605, 0.7332], ["Zr", 0.9003, 0.2489, 0.8775], ["O", 0.1113, 0.6158, 0.789], ["O", 0.7423, 0.2826, 0.9027], ["O", 0.8658, 0.1969, 0.7199], ["O", 0.984, 0.6035, 0.8521], ["O", 0.0798, 0.1228, 0.7358], ["O", 0.3508, 0.4234, 0.8464], ["O", 0.3871, 0.5756, 0.7567], ["O", 0.3539, 0.3301, 0.9109], ["O", 0.6335, 0.8202, 0.9624], ["Zr", 0.5875, 0.8001, 0.7597], ["O", 0.9366, 0.984, 0.7849], ["O", 0.3384, 0.7067, 0.6667], ["O", 0.8529, 0.6668, 0.6663], ["O", 0.3461, 0.18, 0.6648], ["O", 0.8453, 0.1764, 0.6651], ["Zr", 0.6681, 0.1184, 0.9322], ["O", 0.5272, 0.9604, 0.8419], ["O", 0.6094, 0.7195, 0.8442], ["O", 0.0531, 0.3659, 0.8426], ["O", 0.1321, 0.4204, 0.7278], ["O", 0.1895, 0.7126, 0.7172], ["O", 0.1436, 0.3282, 0.6674], ["Zr", 0.6874, 0.1355, 0.8157], ["Zr", 0.9389, 0.477, 0.814], ["O", 0.031, 0.8607, 0.7207], ["O", 0.4999, 0.4991, 0.9639], ["O", 0.1834, 0.829, 0.8879], ["Ti", 0.0132, 0.3398, 0.6928], ["O", 0.4969, 0.9791, 0.9622], ["O", 0.2218, 0.0132, 0.7712], ["Ti", 0.995, 0.821, 0.9366], ["O", 0.6087, 0.2957, 0.7337], ["Zr", 0.157, 0.1817, 0.9303], ["Zr", 0.8108, 0.4961, 0.8852], ["O", 0.5066, 0.8634, 0.7187], ["O", 0.0263, 0.0167, 0.6661], ["O", 0.282, 0.699, 0.8449], ["O", 0.6695, 0.6807, 0.781], ["O", 0.2667, 0.6159, 0.9092], ["Zr", 0.0815, 0.9239, 0.8614], ["O", 0.626, 0.2986, 0.9606], ["O", 0.7824, 0.3197, 0.8454], ["O", 0.7929, 0.5345, 0.7997], ["O", 0.3957, 0.8047, 0.7751], ["O", 0.8448, 0.7009, 0.9628], ["O", 0.8979, 0.8123, 0.8371], ["O", 0.0145, 0.0037, 0.9621], ["Zr", 0.4626, 0.769, 0.9344], ["O", 0.3272, 0.1893, 0.9612], ["O", 0.1394, 0.8233, 0.961], ["O", 0.8007, 0.0759, 0.846], ["Ti", 0.5, 0.3631, 0.9399], ["O", 0.4973, 0.4926, 0.665], ["O", 0.3471, 0.0075, 0.7151], ["Zr", 0.1822, 0.0497, 0.6962], ["Ti", 0.1613, 0.6615, 0.8769], ["O", 0.1174, 0.1298, 0.851], ["O", 0.1474, 0.2905, 0.7875], ["Zr", 0.2249, 0.623, 0.7534], ["O", 0.5171, 0.9353, 0.9053], ["O", 0.0743, 0.9921, 0.9076], ["O", 0.7654, 0.9261, 0.7326], ["O", 0.177, 0.8542, 0.6678], ["O", 0.8635, 0.2791, 0.7882], ["O", 0.9078, 0.6968, 0.9045], ["Ti", 0.1734, 0.2967, 0.8311], ["Zr", 0.5108, 0.5287, 0.8758], ["O", 0.3343, 0.2429, 0.7196], ["Zr", 0.2929, 0.3571, 0.7524], ["Zr", 0.984, 0.6716, 0.6993], ["O", 0.6899, 0.8586, 0.6657]]}, "structure_after_r2scan": {"lattice_angstrom": [[9.228, 5.328, 0.0], [-9.228, 5.328, 0.0], [0.0, 0.0, 43.593]], "sites_fractional": [["Si", 0.0006, 0.4972, 0.6298], ["Si", 0.1702, 0.8365, 0.6295], ["Si", 0.0061, 0.0021, 0.629], ["Si", 0.1659, 0.3322, 0.6291], ["Si", 0.3367, 0.6715, 0.6294], ["Si", 0.339, 0.1695, 0.6272], ["Si", 0.5007, 0.5002, 0.6281], ["Si", 0.6727, 0.8342, 0.628], ["Si", 0.5064, 0.9998, 0.6292], ["Si", 0.6683, 0.334, 0.6283], ["Si", 0.8387, 0.6664, 0.6296], ["Si", 0.836, 0.1668, 0.6272], ["C", 0.1665, 0.667, 0.6157], ["C", 0.338, 1.0, 0.6149], ["C", 0.1706, 0.169, 0.6142], ["C", 0.3328, 0.5016, 0.6154], ["C", 0.5044, 0.8338, 0.6141], ["C", 0.5031, 0.3351, 0.6131], ["C", 0.6708, 0.6665, 0.6149], ["C", 0.8389, 0.0014, 0.614], ["C", 0.6688, 0.1669, 0.6144], ["C", 0.8367, 0.4996, 0.6147], ["C", 0.0034, 0.8346, 0.6148], ["C", 0.0018, 0.3342, 0.6141], ["Si", 0.1659, 0.6665, 0.5715], ["Si", 0.3342, 0.9996, 0.5712], ["Si", 0.1672, 0.1673, 0.5709], ["Si", 0.3328, 0.5002, 0.5714], ["Si", 0.5006, 0.8333, 0.571], ["Si", 0.5005, 0.3337, 0.5705], ["Si", 0.6677, 0.6665, 0.5713], ["Si", 0.8346, 0.0001, 0.5709], ["Si", 0.6665, 0.1663, 0.5709], ["Si", 0.8341, 0.4999, 0.5712], ["Si", 0.0005, 0.8334, 0.5713], ["Si", 0.0003, 0.3338, 0.5708], ["C", 0.1667, 0.5, 0.5566], ["C", 0.3333, 0.8333, 0.5566], ["C", 0.1667, 1.0, 0.5566], ["C", 0.3333, 0.3333, 0.5566], ["C", 0.5, 0.6667, 0.5566], ["C", 0.5, 0.1667, 0.5566], ["C", 0.6667, 0.5, 0.5566], ["C", 0.8333, 0.8333, 0.5566], ["C", 0.6667, 1.0, 0.5566], ["C", 0.8333, 0.3333, 0.5566], ["C", 0.0, 0.6667, 0.5566], ["C", 0.0, 0.1667, 0.5566], ["Si", 0.1667, 0.5, 0.5131], ["Si", 0.3333, 0.8333, 0.5131], ["Si", 0.1667, 1.0, 0.5131], ["Si", 0.3333, 0.3333, 0.5131], ["Si", 0.5, 0.6667, 0.5131], ["Si", 0.5, 0.1667, 0.5131], ["Si", 0.6667, 0.5, 0.5131], ["Si", 0.8333, 0.8333, 0.5131], ["Si", 0.6667, 1.0, 0.5131], ["Si", 0.8333, 0.3333, 0.5131], ["Si", 0.0, 0.6667, 0.5131], ["Si", 0.0, 0.1667, 0.5131], ["C", 0.1667, 0.6667, 0.4987], ["C", 0.3333, 0.0, 0.4987], ["C", 0.1667, 0.1667, 0.4987], ["C", 0.3333, 0.5, 0.4987], ["C", 0.5, 0.8333, 0.4987], ["C", 0.5, 0.3333, 0.4987], ["C", 0.6667, 0.6667, 0.4987], ["C", 0.8333, 0.0, 0.4987], ["C", 0.6667, 0.1667, 0.4987], ["C", 0.8333, 0.5, 0.4987], ["C", 0.0, 0.8333, 0.4987], ["C", 0.0, 0.3333, 0.4987], ["Si", 0.1667, 0.6667, 0.4554], ["Si", 0.3333, 0.0, 0.4554], ["Si", 0.1667, 0.1667, 0.4554], ["Si", 0.3333, 0.5, 0.4554], ["Si", 0.5, 0.8333, 0.4554], ["Si", 0.5, 0.3333, 0.4554], ["Si", 0.6667, 0.6667, 0.4554], ["Si", 0.8333, 0.0, 0.4554], ["Si", 0.6667, 0.1667, 0.4554], ["Si", 0.8333, 0.5, 0.4554], ["Si", 0.0, 0.8333, 0.4554], ["Si", 0.0, 0.3333, 0.4554], ["C", 1.0, 0.5, 0.4411], ["C", 0.1667, 0.8333, 0.4411], ["C", 0.0, 0.0, 0.4411], ["C", 0.1667, 0.3333, 0.4411], ["C", 0.3333, 0.6667, 0.4411], ["C", 0.3333, 0.1667, 0.4411], ["C", 0.5, 0.5, 0.4411], ["C", 0.6667, 0.8333, 0.4411], ["C", 0.5, 1.0, 0.4411], ["C", 0.6667, 0.3333, 0.4411], ["C", 0.8333, 0.6667, 0.4411], ["C", 0.8333, 0.1667, 0.4411], ["Si", 1.0, 0.5, 0.3976], ["Si", 0.1667, 0.8333, 0.3976], ["Si", 0.0, 0.0, 0.3976], ["Si", 0.1667, 0.3333, 0.3976], ["Si", 0.3333, 0.6667, 0.3976], ["Si", 0.3333, 0.1667, 0.3976], ["Si", 0.5, 0.5, 0.3976], ["Si", 0.6667, 0.8333, 0.3976], ["Si", 0.5, 1.0, 0.3976], ["Si", 0.6667, 0.3333, 0.3976], ["Si", 0.8333, 0.6667, 0.3976], ["Si", 0.8333, 0.1667, 0.3976], ["C", 0.1667, 0.6667, 0.3831], ["C", 0.3333, 0.0, 0.3831], ["C", 0.1667, 0.1667, 0.3831], ["C", 0.3333, 0.5, 0.3831], ["C", 0.5, 0.8333, 0.3831], ["C", 0.5, 0.3333, 0.3831], ["C", 0.6667, 0.6667, 0.3831], ["C", 0.8333, 0.0, 0.3831], ["C", 0.6667, 0.1667, 0.3831], ["C", 0.8333, 0.5, 0.3831], ["C", 0.0, 0.8333, 0.3831], ["C", 0.0, 0.3333, 0.3831], ["H", 0.1667, 0.6667, 0.3586], ["H", 0.3333, 0.0, 0.3586], ["H", 0.1667, 0.1667, 0.3586], ["H", 0.3333, 0.5, 0.3586], ["H", 0.5, 0.8333, 0.3586], ["H", 0.5, 0.3333, 0.3586], ["H", 0.6667, 0.6667, 0.3586], ["H", 0.8333, 0.0, 0.3586], ["H", 0.6667, 0.1667, 0.3586], ["H", 0.8333, 0.5, 0.3586], ["H", 0.0, 0.8333, 0.3586], ["H", 0.0, 0.3333, 0.3586], ["Si", 0.9991, 0.4959, 0.9992], ["Si", 0.1593, 0.8276, 0.9991], ["Si", 0.9991, 0.9978, 0.9998], ["Si", 0.1636, 0.3307, 0.0003], ["Si", 0.328, 0.6653, 0.0025], ["Si", 0.3298, 0.1662, 0.0001], ["Si", 0.4967, 0.5009, 0.0008], ["Si", 0.66, 0.8331, 0.9991], ["Si", 0.497, 0.9995, 0.9995], ["Si", 0.6613, 0.3312, 0.9998], ["Si", 0.8315, 0.6698, 0.9994], ["Si", 0.8308, 0.1652, 1.0], ["C", 0.1611, 0.6644, 0.0148], ["C", 0.3284, 0.9977, 0.0128], ["C", 0.1643, 0.1655, 0.0144], ["C", 0.33, 0.4976, 0.0149], ["C", 0.4964, 0.8335, 0.015], ["C", 0.4963, 0.3333, 0.0146], ["C", 0.6636, 0.6674, 0.0136], ["C", 0.8306, 0.9973, 0.0133], ["C", 0.6644, 0.1667, 0.0143], ["C", 0.8315, 0.4997, 0.0124], ["C", 0.9976, 0.8323, 0.0148], ["C", 0.9978, 0.3308, 0.0145], ["Si", 0.1651, 0.6663, 0.0578], ["Si", 0.3321, 0.9992, 0.0571], ["Si", 0.1662, 0.1664, 0.0577], ["Si", 0.3327, 0.499, 0.058], ["Si", 0.4998, 0.8338, 0.0579], ["Si", 0.4991, 0.3332, 0.0578], ["Si", 0.6662, 0.6671, 0.0574], ["Si", 0.8327, 0.9991, 0.0572], ["Si", 0.6664, 0.1667, 0.0575], ["Si", 0.8334, 0.5, 0.0569], ["Si", 0.9997, 0.8331, 0.0577], ["Si", 0.9996, 0.3328, 0.0577], ["C", 0.1667, 0.5, 0.0721], ["C", 0.3333, 0.8333, 0.0721], ["C", 0.1667, 1.0, 0.0721], ["C", 0.3333, 0.3333, 0.0721], ["C", 0.5, 0.6667, 0.0721], ["C", 0.5, 0.1667, 0.0721], ["C", 0.6667, 0.5, 0.0721], ["C", 0.8333, 0.8333, 0.0721], ["C", 0.6667, 1.0, 0.0721], ["C", 0.8333, 0.3333, 0.0721], ["C", 0.0, 0.6667, 0.0721], ["C", 0.0, 0.1667, 0.0721], ["Si", 0.1667, 0.5, 0.1155], ["Si", 0.3333, 0.8333, 0.1155], ["Si", 0.1667, 1.0, 0.1155], ["Si", 0.3333, 0.3333, 0.1155], ["Si", 0.5, 0.6667, 0.1155], ["Si", 0.5, 0.1667, 0.1155], ["Si", 0.6667, 0.5, 0.1155], ["Si", 0.8333, 0.8333, 0.1155], ["Si", 0.6667, 1.0, 0.1155], ["Si", 0.8333, 0.3333, 0.1155], ["Si", 0.0, 0.6667, 0.1155], ["Si", 0.0, 0.1667, 0.1155], ["C", 0.1667, 0.6667, 0.13], ["C", 0.3333, 0.0, 0.13], ["C", 0.1667, 0.1667, 0.13], ["C", 0.3333, 0.5, 0.13], ["C", 0.5, 0.8333, 0.13], ["C", 0.5, 0.3333, 0.13], ["C", 0.6667, 0.6667, 0.13], ["C", 0.8333, 0.0, 0.13], ["C", 0.6667, 0.1667, 0.13], ["C", 0.8333, 0.5, 0.13], ["C", 0.0, 0.8333, 0.13], ["C", 0.0, 0.3333, 0.13], ["Si", 0.1667, 0.6667, 0.1733], ["Si", 0.3333, 0.0, 0.1733], ["Si", 0.1667, 0.1667, 0.1733], ["Si", 0.3333, 0.5, 0.1733], ["Si", 0.5, 0.8333, 0.1733], ["Si", 0.5, 0.3333, 0.1733], ["Si", 0.6667, 0.6667, 0.1733], ["Si", 0.8333, 0.0, 0.1733], ["Si", 0.6667, 0.1667, 0.1733], ["Si", 0.8333, 0.5, 0.1733], ["Si", 0.0, 0.8333, 0.1733], ["Si", 0.0, 0.3333, 0.1733], ["C", 1.0, 0.5, 0.1876], ["C", 0.1667, 0.8333, 0.1876], ["C", 0.0, 0.0, 0.1876], ["C", 0.1667, 0.3333, 0.1876], ["C", 0.3333, 0.6667, 0.1876], ["C", 0.3333, 0.1667, 0.1876], ["C", 0.5, 0.5, 0.1876], ["C", 0.6667, 0.8333, 0.1876], ["C", 0.5, 1.0, 0.1876], ["C", 0.6667, 0.3333, 0.1876], ["C", 0.8333, 0.6667, 0.1876], ["C", 0.8333, 0.1667, 0.1876], ["Si", 1.0, 0.5, 0.231], ["Si", 0.1667, 0.8333, 0.231], ["Si", 0.0, 0.0, 0.231], ["Si", 0.1667, 0.3333, 0.231], ["Si", 0.3333, 0.6667, 0.231], ["Si", 0.3333, 0.1667, 0.231], ["Si", 0.5, 0.5, 0.231], ["Si", 0.6667, 0.8333, 0.231], ["Si", 0.5, 1.0, 0.231], ["Si", 0.6667, 0.3333, 0.231], ["Si", 0.8333, 0.6667, 0.231], ["Si", 0.8333, 0.1667, 0.231], ["C", 0.1667, 0.6667, 0.2455], ["C", 0.3333, 0.0, 0.2455], ["C", 0.1667, 0.1667, 0.2455], ["C", 0.3333, 0.5, 0.2455], ["C", 0.5, 0.8333, 0.2455], ["C", 0.5, 0.3333, 0.2455], ["C", 0.6667, 0.6667, 0.2455], ["C", 0.8333, 0.0, 0.2455], ["C", 0.6667, 0.1667, 0.2455], ["C", 0.8333, 0.5, 0.2455], ["C", 0.0, 0.8333, 0.2455], ["C", 0.0, 0.3333, 0.2455], ["H", 0.1667, 0.6667, 0.27], ["H", 0.3333, 0.0, 0.27], ["H", 0.1667, 0.1667, 0.27], ["H", 0.3333, 0.5, 0.27], ["H", 0.5, 0.8333, 0.27], ["H", 0.5, 0.3333, 0.27], ["H", 0.6667, 0.6667, 0.27], ["H", 0.8333, 0.0, 0.27], ["H", 0.6667, 0.1667, 0.27], ["H", 0.8333, 0.5, 0.27], ["H", 0.0, 0.8333, 0.27], ["H", 0.0, 0.3333, 0.27], ["Zr", 0.4465, 0.1291, 0.7547], ["O", 0.6887, 0.9503, 0.7827], ["Zr", 0.6234, 0.8378, 0.8694], ["O", 0.185, 0.8612, 0.8209], ["O", 0.4769, 0.3319, 0.7735], ["O", 0.0454, 0.2306, 0.9102], ["Ti", 0.0714, 0.9535, 0.76], ["O", 0.3192, 0.6546, 0.9657], ["O", 0.6619, 0.335, 0.6655], ["O", 0.7786, 0.9843, 0.901], ["Zr", 0.7001, 0.9882, 0.6953], ["Zr", 0.8908, 0.0934, 0.7612], ["O", 0.6718, 0.4731, 0.8513], ["O", 0.8271, 0.1608, 0.9626], ["Ti", 0.0888, 0.4139, 0.9328], ["Ti", 0.3588, 0.8399, 0.6942], ["O", 0.9988, 0.4839, 0.6693], ["O", 0.6139, 0.4074, 0.9062], ["O", 0.6196, 0.5395, 0.7217], ["Zr", 0.6966, 0.4791, 0.7558], ["O", 0.5508, 0.6377, 0.8979], ["Zr", 0.3206, 0.7879, 0.8166], ["O", 0.161, 0.3232, 0.962], ["Zr", 0.5308, 0.3672, 0.6928], ["O", 0.0114, 0.482, 0.9616], ["O", 0.5168, 0.9912, 0.6675], ["Ti", 0.7319, 0.6289, 0.822], ["O", 0.9804, 0.4194, 0.8985], ["O", 0.4962, 0.0537, 0.7917], ["O", 0.8891, 0.5402, 0.7334], ["Zr", 0.8829, 0.1848, 0.8773], ["O", 0.1185, 0.5716, 0.7907], ["O", 0.7262, 0.2071, 0.9029], ["O", 0.8589, 0.1718, 0.7201], ["O", 0.9777, 0.5538, 0.8523], ["O", 0.0782, 0.1013, 0.7352], ["O", 0.34, 0.367, 0.8412], ["O", 0.3809, 0.5319, 0.7528], ["O", 0.3495, 0.3031, 0.9094], ["O", 0.6379, 0.8322, 0.9612], ["Zr", 0.5865, 0.7592, 0.7576], ["O", 0.9371, 0.9474, 0.7833], ["O", 0.3383, 0.6977, 0.6664], ["O", 0.8587, 0.6626, 0.6668], ["O", 0.3459, 0.1729, 0.6648], ["O", 0.8393, 0.1681, 0.6651], ["Zr", 0.6659, 0.0408, 0.9332], ["O", 0.5083, 0.9007, 0.8412], ["O", 0.5929, 0.6611, 0.8413], ["O", 0.0393, 0.3099, 0.844], ["O", 0.1129, 0.3945, 0.7271], ["O", 0.1955, 0.6963, 0.7176], ["O", 0.1396, 0.3211, 0.6671], ["Zr", 0.6715, 0.0834, 0.8153], ["Zr", 0.9347, 0.4299, 0.8138], ["O", 0.0479, 0.8501, 0.7231], ["O", 0.4944, 0.5031, 0.9616], ["O", 0.1941, 0.7901, 0.8819], ["Ti", 0.0035, 0.3236, 0.692], ["O", 0.5056, 0.0048, 0.9624], ["O", 0.2507, 0.0802, 0.7733], ["Ti", 0.9897, 0.7805, 0.9349], ["O", 0.6168, 0.2847, 0.7314], ["Zr", 0.1531, 0.1419, 0.9294], ["Zr", 0.7976, 0.4324, 0.8849], ["O", 0.5022, 0.8464, 0.7189], ["O", 0.0291, 0.0109, 0.6664], ["O", 0.2685, 0.6263, 0.8467], ["O", 0.6761, 0.652, 0.7808], ["O", 0.2458, 0.555, 0.9114], ["Zr", 0.0827, 0.8764, 0.8581], ["O", 0.6357, 0.327, 0.9625], ["O", 0.7734, 0.2717, 0.8456], ["O", 0.8048, 0.5063, 0.7989], ["O", 0.3957, 0.755, 0.7763], ["O", 0.8374, 0.6908, 0.9621], ["O", 0.8839, 0.769, 0.8409], ["O", 0.0173, 0.9994, 0.9623], ["Zr", 0.4612, 0.685, 0.9339], ["O", 0.332, 0.1827, 0.9616], ["O", 0.1362, 0.8092, 0.9613], ["O", 0.782, 0.0192, 0.8449], ["Ti", 0.4991, 0.35, 0.9408], ["O", 0.4931, 0.49, 0.665], ["O", 0.3464, 0.9953, 0.7172], ["Zr", 0.1851, 0.0431, 0.696], ["Ti", 0.1505, 0.6082, 0.8776], ["O", 0.1143, 0.0765, 0.8488], ["O", 0.1257, 0.2543, 0.7878], ["Zr", 0.22, 0.5843, 0.7516], ["O", 0.5053, 0.8533, 0.907], ["O", 0.0755, 0.9474, 0.9068], ["O", 0.7589, 0.9012, 0.7312], ["O", 0.1792, 0.8477, 0.6683], ["O", 0.8474, 0.2338, 0.7882], ["O", 0.9163, 0.6373, 0.9065], ["Ti", 0.1572, 0.2444, 0.8301], ["Zr", 0.4962, 0.4607, 0.8725], ["O", 0.3406, 0.2406, 0.7186], ["Zr", 0.2905, 0.3124, 0.7571], ["Zr", 0.991, 0.6618, 0.6992], ["O", 0.6884, 0.849, 0.6652]]}, "definitions": "The barrier for holes is the channel's valence edge less the insulator's, and that for electrons is the insulator's conduction edge less the channel's. By our own rule, the glass's valence edge passes over one filled level for every 20 anions, which in oxides usually puts it 0.2 to 0.7 eV under the highest, and with nitrogen can put it further. Its conduction edge passes over up to as many empty levels that are spread over fewer than ten atoms.", "run_times": ["r²SCAN and HSE06 on the channel's crystal (8 atoms): 8 s on 16 vCPUs (Intel Xeon).", "melt, quench and vibrations of the glass with PET-MAD, 6 runs (99 atoms): 1,515 to 1,631 s each on 4 vCPUs (AMD EPYC).", "r²SCAN relaxation of the glass in the DFT code, 6 runs (99 atoms): 95 to 451 s each on 16 vCPUs (AMD EPYC, Intel Xeon).", "levels of the glass in the DFT code, once with HSE06 and twice with dielectric-dependent PBE0, 6 runs (99 atoms): 178 to 382 s each on 16 vCPUs (AMD EPYC, Intel Xeon).", "melt and quench of the insulator on the channel with PET-MAD, 10 runs (270 atoms): 602 to 2,351 s each on 16 vCPUs (AMD EPYC, Intel Xeon).", "r²SCAN relaxation of the stack in the DFT code, 10 runs (366 atoms): 251 to 427 s each on 16 vCPUs (Intel Xeon)."]}